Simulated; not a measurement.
{"formula": "Li8Zn2Ge3", "space_group": "R-3c", "property": "plasma frequency and Fermi velocity", "method": {"name": "r²SCAN", "program": "The DFT code and BoltzTraP2 26.3.1", "known_error": "In our tests on 28 metals, its plasma frequencies missed the measured ones by 13% in the median and were mostly too high, most of all in the magnets Fe and FeSn, at 1.7 and 2.6 times the measured."}, "notes": ["BoltzTraP2 interpolated the bands from 1169 irreducible k-points. The sums over the Fermi surface are at 300 K, without spin–orbit coupling. The plasma frequency is Drude's, unscreened. All electrons are taken to have one mean free path λ, which isn't calculated. Correlations that make electrons heavier are left out.", "The remaining notes are on the crystal's structure and ground state.", "A measured crystal that otherwise matches it is reported with a distortion to a lower symmetry, which the calculated one lacks."], "structure": {"cell": {"a": 7.485, "c": 24.273}, "sites": [["Li", "12c", 0, 0, 0.1998], ["Li", "36f", 0.0041, 0.3547, 0.1959], ["Zn", "12c", 0, 0, 0.082], ["Ge", "18e", 0.6741, 0, 0.25]], "relaxed_in": "r²SCAN", "starting_structure": "a measured one from the Crystallography Open Database"}, "values": {"plasma_frequency_eV": 2.54, "rms_fermi_velocity_1e5_m_per_s": 6.12, "resistivity_times_mean_free_path_1e-16_ohm_m2": 49.1, "lowest_plasma_frequency_eV": 1.31, "highest_plasma_frequency_eV": 2.97, "resistivity_times_mean_free_path_along_best_axis_1e-16_ohm_m2": 36.6, "resistivity_times_mean_free_path_along_worst_axis_1e-16_ohm_m2": 152}, "ground_state": {"method": "r²SCAN", "program": "dft", "energy_above_hull_meV_per_atom": 0, "magnetic_order": "none"}, "notes_on_the_results": {"notes": ["The plasma frequency is 2.97 eV in the ab plane and 1.31 along c, with a root mean square of 2.54. On their own k-mesh, these sums have 0.10 states per eV and atom at the Fermi level.", "The resistivity times λ is 36.6 × 10⁻¹⁶ Ω m² in the ab plane and 152 along c, with a harmonic mean of 49.1.", "The remaining notes are on the crystal's structure and ground state.", "The crystal's relaxation began in space group R3c with 26 atoms in the primitive cell, and ended within 0.03 Å of the higher symmetry of space group R-3c."]}, "run_times": {"this_property": ["r²SCAN single point with band energies, 9 runs (26 atoms, 128 k-points): from 11 s (bands at 28 k-points) to 1.7 min (bands at 1,169 k-points) on 16 vCPUs (AMD EPYC), summing to 5.5 min.", "BoltzTraP2, band interpolation and Boltzmann transport, 5 runs (26 atoms, 6 bands): from 4 s (28 irreducible k-points) to 12 s (1,169 irreducible k-points) on 4 vCPUs (AMD EPYC), summing to 29 s.", "Together these used 89 vCPU-minutes."]}}